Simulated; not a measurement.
{"formula": "SrCa2Ag3", "space_group": "P4/mmm", "property": "plasma frequency and Fermi velocity", "method": {"name": "r²SCAN", "program": "The DFT code and BoltzTraP2 26.3.1", "known_error": "In our tests on 28 metals, its plasma frequencies missed the measured ones by 13% in the median and were mostly too high, most of all in the magnets Fe and FeSn, at 1.7 and 2.6 times the measured."}, "notes": ["BoltzTraP2 interpolated the bands from 2052 irreducible k-points. The sums over the Fermi surface are at 300 K, without spin–orbit coupling. The plasma frequency is Drude's, unscreened. All electrons are taken to have one mean free path λ, which isn't calculated. Correlations that make electrons heavier are left out."], "values": {"plasma_frequency_eV": 5.5, "rms_fermi_velocity_1e5_m_per_s": 6.3, "resistivity_times_mean_free_path_1e-16_ohm_m2": 11.4, "lowest_plasma_frequency_eV": 5.2, "highest_plasma_frequency_eV": 5.65, "resistivity_times_mean_free_path_along_best_axis_1e-16_ohm_m2": 10.9, "resistivity_times_mean_free_path_along_worst_axis_1e-16_ohm_m2": 12.5}, "structure": {"cell": {"a": 3.77, "c": 11.182}, "sites": [["Sr", "1a", 0, 0, 0], ["Ca", "2g", 0, 0, 0.3395], ["Ag", "1d", 0.5, 0.5, 0.5], ["Ag", "2h", 0.5, 0.5, 0.1876]], "relaxed_in": "r²SCAN", "starting_structure": "a calculated one from the Alexandria database"}, "ground_state": {"method": "r²SCAN", "program": "dft", "energy_above_hull_meV_per_atom": 43, "magnetic_order": "none"}, "notes_on_the_results": {"notes": ["The plasma frequency is 5.65 eV in the ab plane and 5.20 along c, with a root mean square of 5.50. On their own k-mesh, these sums have 0.77 states per eV and atom at the Fermi level.", "The resistivity times λ is 10.9 × 10⁻¹⁶ Ω m² in the ab plane and 12.5 along c, with a harmonic mean of 11.4."]}, "run_times": {"this_property": ["r²SCAN single point with band energies, 2 runs (6 atoms, 288 k-points): 18 s (bands at 140 k-points) and 19 s (bands at 56 k-points) on 4 vCPUs (AMD EPYC).", "r²SCAN single point with band energies, 8 runs (6 atoms, 288 k-points): from 8 s (bands at 315 k-points) to 16 s (bands at 320 k-points) on 16 vCPUs (AMD EPYC), summing to 1.7 min.", "BoltzTraP2, band interpolation and Boltzmann transport, 5 runs (6 atoms, 7 bands): from 13 s (56 irreducible k-points) to 41 s (2,052 irreducible k-points) on 4 vCPUs (Intel Xeon), summing to 1.9 min.", "Together these used 38 vCPU-minutes."]}}